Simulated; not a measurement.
{"formula": "InVO4", "space_group": "Cmcm", "property": "band gap under pressure", "method": {"name": "r²SCAN, from cells of slightly less and more volume with the shape and atoms relaxed, at 0 K", "program": "dft", "known_error": "In our tests of r²SCAN on nine mostly stiff crystals without moments, the gap's dE/d ln V was on average 1.0 eV from the measured one and its dE/dP 7 meV per GPa, though a soft crystal's error per GPa can be many times that."}, "notes": ["The remaining notes are on the crystal's structure and ground state.", "In our tests on thirteen oxides of pentavalent V, the gap in r²SCAN was from 13% narrower than the measured one to 30% wider, and more often wider."], "caution": "Some of these results are doubtful; see the notes after them.", "structure": {"cell": {"a": 5.745, "b": 8.523, "c": 6.645}, "sites": [["In", "4a", 0, 0, 0], ["V", "4c", 0, 0.3599, 0.25], ["O", "8f", 0, 0.248, 0.0458], ["O", "8g", 0.2431, 0.9752, 0.25]], "relaxed_in": "r²SCAN", "starting_structure": "a measured one from the Crystallography Open Database"}, "values": {"gap_slope_with_pressure_meV_per_GPa": null, "gap_slope_with_log_volume_eV": null, "least_direct_gap_slope_with_log_volume_eV": 0.05, "hydrostatic_bulk_modulus_GPa": 80.8}, "measured": ["The measured bulk modulus is 69 GPa, at room temperature, by x-ray diffraction under pressure, on a powder (Errandonea et al., Inorganic Chemistry, 2013).", "Crystals usually soften as they warm, so a modulus that is measured at room temperature tends to lie below the true one at 0 K.", "Measured: bulk modulus 69 GPa (CrVO4-type)."], "ground_state": {"method": "r²SCAN", "program": "dft", "energy_above_hull_meV_per_atom": 0, "band_gap_eV": 3.6, "magnetic_order": "none"}, "notes_on_the_results": {"notes": ["With 2% less and more volume (steps of 0.02 in ln V), and the shape and atoms relaxed, the pressure changes by +1.65 and −1.59 GPa, which is a bulk modulus of 80.8 GPa. Each 1% of volume changes a by 0.06%, b by 0.59% and c by 0.35%.", "The r²SCAN gap changes by −4 meV when squeezed and by −8 meV when stretched. Those make no single slope. The squeezed side alone gives a dE/d ln V of 0.22 eV and the stretched side −0.39, and neither counts as a result.", "The least direct gap changes by −4 meV when squeezed and by −2 meV when stretched, so its dE/d ln V is 0.05 eV and its dE/dP is −0.6 meV per GPa. The two sides differ, so that slope is rough.", "A slope of under 1 eV in the volume is within the method's error, so even its sign is unsure."]}, "run_times": {"this_property": ["r²SCAN relaxation in a fixed cell, 6 runs (12 atoms, 240 k-points): from 4 s (1 step) to 24 s (5 steps) on 16 vCPUs, summing to 82 s.", "r²SCAN single point with band energies, 3 runs (12 atoms, 60 k-points): from 7 s (bands at 32 k-points) to 8 s (bands at 33 k-points) on 4 vCPUs (AMD EPYC), summing to 23 s.", "Together these used 23 vCPU-minutes."]}}